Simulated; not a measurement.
{"formula": "LaHSe", "space_group": "P6_3/mmc", "property": "spin–orbit splittings at the band edges", "method": {"name": "r²SCAN with spin–orbit coupling", "program": "dft", "known_error": "In our tests on 11 semiconductors with no atom heavier than tellurium, r²SCAN's split-off energies were typically 5% under the measured ones (in Carrier and Wei, arXiv:cond-mat/0403409), while its gaps are usually too narrow, and its spin splittings have had only one test against measurement (Sakano et al., arXiv:1205.3005)."}, "notes": ["The bands, and so the gap, were made self-consistent with spin–orbit coupling, with no atom moved.", "The crystal has an inversion, which with time reversal keeps every level twofold, so no band's spins are split.", "Coordinates of k are in the reciprocal axes of the conventional cell.", "The remaining notes are on the crystal's structure and ground state.", "The gap in r²SCAN is typically 20 to 30% too narrow, by our tests."], "caution": "The crystal's structure or ground state is in some doubt; see the notes after the results.", "structure": {"cell": {"a": 4.124, "c": 8.073}, "sites": [["La", "2c", "1/3", "2/3", 0.25], ["H", "2d", "1/3", "2/3", 0.75], ["Se", "2a", 0, 0, 0]], "relaxed_in": "r²SCAN", "starting_structure": "a calculated one, made by putting other elements into a structure from the Materials Project or the Crystallography Open Database and relaxing it with the learned potential PET-OMat"}, "values": {"r²SCAN_gap_without_the_coupling_eV": 2.53, "r²SCAN_gap_with_the_coupling_eV": 2.52, "valence_top_at": "near k = (0, 0, 0.25)", "conduction_bottom_at": "Γ", "valence_spin_splitting_meV": 0, "valence_spin_splitting_coefficient_α_eV_Å": 0, "conduction_spin_splitting_meV": 0, "conduction_spin_splitting_coefficient_α_eV_Å": 0}, "ground_state": {"method": "r²SCAN", "program": "dft", "energy_above_hull_meV_per_atom": 0, "magnetic_order": "none"}, "notes_on_the_results": {"notes": ["Without the coupling, neither edge is a threefold level that lies clear of the other bands, so no split-off energy is given.", "The remaining notes are on the crystal's structure and ground state.", "Learned potentials relaxed some other structures of this formula and put them higher, and DFT didn't calculate them, so one may still be lower."]}, "run_times": {"this_property": ["r²SCAN+SOC single point with band energies (6 atoms, 108 k-points, with a search for the band edges over many further k-points): 5 s on 16 vCPUs (AMD EPYC)."]}}